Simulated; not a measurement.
{"formula": "Li2Sr3In", "space_group": "P-3m1", "property": "electric field gradients and quadrupole couplings", "method": {"name": "r²SCAN", "program": "dft", "known_error": "In our tests on 74 crystals, 83 quadrupole couplings of various elements lay typically 10% from the measured ones, and within 25% four times in five, though small ones can be far off."}, "notes": ["The gradients are for atoms at rest. Vzz is the tensor's principal value of largest size. A coupling is the size of eQVzz/h, for the isotope's tabulated quadrupole moment Q (Stone, IAEA, INDC(NDS)-0833, 2021). A site's number counts its element's sites in the structure's order.", "Spin–orbit coupling is left out, which can move the gradients at and beside In. In our tests it moved some heavy elements' by next to nothing, and Bi's in Bi₂Se₃ by over half."], "caution": "Some of these results are doubtful; see the notes after them.", "values": {"sites": {"Li1": {"Vzz_1e21_V_per_m2": -0.03}, "Li2": {"Vzz_1e21_V_per_m2": 0.02}, "Li3": {"Vzz_1e21_V_per_m2": -0.02}, "Sr1": {"Vzz_1e21_V_per_m2": 2.84, "asymmetry": 0.0, "isotope": "87Sr", "quadrupole_coupling_size_MHz": 21.0, "highest_NQR_line_MHz": 3.5}, "Sr2": {"Vzz_1e21_V_per_m2": 0.66, "asymmetry": 0.0, "isotope": "87Sr", "quadrupole_coupling_size_MHz": 4.88, "highest_NQR_line_MHz": 0.813}, "Sr3": {"Vzz_1e21_V_per_m2": -2.82, "asymmetry": 0.0, "isotope": "87Sr", "quadrupole_coupling_size_MHz": 20.8, "highest_NQR_line_MHz": 3.47}, "In": {"Vzz_1e21_V_per_m2": 2.11, "asymmetry": 0.0, "Vzz_axis": "along c (towards a neighbouring Sr)", "isotope": "115In", "quadrupole_coupling_size_MHz": 39.4, "highest_NQR_line_MHz": 6.56}}}, "structure": {"cell": {"a": 5.853, "c": 14.434}, "sites": [["Li", "1a", 0, 0, 0], ["Li", "1b", 0, 0, 0.5], ["Li", "2d", "1/3", "2/3", 0.1731], ["Sr", "2c", 0, 0, 0.259], ["Sr", "2d", "1/3", "2/3", 0.4184], ["Sr", "2d", "1/3", "2/3", 0.9087], ["In", "2d", "1/3", "2/3", 0.6653]], "relaxed_in": "r²SCAN", "starting_structure": "a calculated one from the Alexandria database"}, "ground_state": {"method": "r²SCAN", "program": "dft", "energy_above_hull_meV_per_atom": 19, "magnetic_order": "none"}, "notes_on_the_results": {"notes": ["At In, a coarser mesh of k-points changes the gradient by 7%.", "By Löwdin's projections, In's p orbital along the axis of Vzz holds 0.90 electrons, and the two across it 0.92 each on average. These counts move charge from anions to cations, so they compare only between sites with like neighbours, and to about 0.03 electron. In our tests an imbalance of under 0.2 electron followed the gradient poorly.", "At Li1, Li2, Li3, Sr1, Sr2 and Sr3, a coarser mesh of k-points may change the gradient by up to a quarter, or by 0.04 × 10²¹ V/m² where it is small.", "At Li1 the asymmetry comes out as 0.00, and 7Li's coupling and highest NQR line as 0.024 and 0.012 MHz. Only Vzz is given as a value, and it shows only that the gradient is near zero, since in a metal so small a one may be mostly the k-mesh's noise.", "At Li2 the asymmetry comes out as 0.00, and 7Li's coupling and highest NQR line as 0.019 and 0.01 MHz. Only Vzz is given as a value, and it shows only that the gradient is near zero, since in a metal so small a one may be mostly the k-mesh's noise.", "At Li3 the asymmetry comes out as 0.00, and 7Li's coupling and highest NQR line as 0.019 and 0.009 MHz. Only Vzz is given as a value, and it shows only that the gradient is near zero, since in a metal so small a one may be mostly the k-mesh's noise."]}, "run_times": {"this_property": ["r²SCAN single point with electric field gradients (12 atoms, 605 k-points): 41 s on 16 vCPUs (Intel Xeon).", "r²SCAN single point with electric field gradients (12 atoms, 243 k-points): 15 s on 4 vCPUs (Intel Xeon).", "r²SCAN single point (12 atoms, 243 k-points): 19 s on 4 vCPUs (Intel Xeon).", "Together these used 13 vCPU-minutes."]}}